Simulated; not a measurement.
{"formula": "La2O3", "space_group": "P-3m1", "property": "point defect", "of": {"defect": "interstitial Li"}, "method": {"name": "HSE06 supercell at one k-point, with the atoms relaxed from where r²SCAN left them after a search in PBEsol, and corrected for its size, with r²SCAN's changes of energy in a larger supercell of 120 atoms", "program": "VASP 6.6.1, with our DFT code for the band gap and the permittivities, and pydefect 0.10.1 for the correction", "known_error": "This sort of defect wasn't checked systematically, but donors' levels deeper than 0.1 eV were 0.3 eV from measured ones on average, and anion vacancies' 0.5 eV; those tests had no larger supercell and no relaxation in the hybrid."}, "notes": ["Charges from +1 to −1 were calculated, in a supercell of 60 atoms whose images lie 10.0 Å apart. There, at one mean-value k-point, away from Γ, VASP relaxed nine defect structures with PBEsol, and then, with r²SCAN, the best at each charge that the defect held. A relaxation stops, often at its first step in the second functional, once it is predicted to gain under 4 meV more in the first or 8 meV in the second, and that gain is counted. One that runs out of steps may have up to 50 meV left. The size correction (after Kumagai and Oba) uses a static permittivity of 26 to 27 by axis.", "Only its likeliest places were calculated, so a lower one may have been missed. Only the nearest neighbours are listed, so longer bonds may be left out.", "The remaining notes are on the crystal's structure and ground state.", "The gap in r²SCAN is typically 20 to 30% too narrow, by our tests."], "caution": "Some of these results are doubtful; see the notes after them.", "structure": {"cell": {"a": 3.935, "c": 6.126}, "sites": [["La", "2d", "1/3", "2/3", 0.2461], ["O", "1a", 0, 0, 0], ["O", "2d", "1/3", "2/3", 0.6461]], "relaxed_in": "r²SCAN", "starting_structure": "a calculated one from the Materials Project"}, "values": {"host_band_gap_eV": 5.28, "stable_charges": [1, 0], "further_charges_may_be_stable": true, "transition_levels": [{"charges": "+1/0", "above_valence_band_eV": null, "below_conduction_band_eV": null}]}, "ground_state": {"method": "r²SCAN", "program": "our DFT code", "energy_above_hull_meV_per_atom": 0, "magnetic_order": "none"}, "notes_on_the_results": {"notes": ["VASP then relaxed the perfect cell and three of the defect's structures in HSE06, on the same lattice. The perfect cell's atoms moved by up to 0.01 Å, which gained 0.01 eV, and the defect's structures were given the same moves beforehand. The valence-band top is the perfect cell's highest level, moved by r²SCAN's step from its k-point to the true top. The gap of 5.28 eV is HSE06's by our DFT code on r²SCAN's structure, less the 0.01 eV by which relaxing narrowed it at the cell's k-point.", "A carrier that is widely spread in r²SCAN isn't shown to be localised in the hybrid. In so small a cell its exchange with itself and the size correction then make its level too deep, so that isn't settled.", "A charge of −1 isn't counted, since its last carriers may belong to the host, and stay near the defect only in so small a cell. But it may be a real state of the defect.", "With r²SCAN, VASP also relaxed the states that are stable or nearly so in a larger supercell, of 120 atoms whose images lie 13.6 Å apart, and corrected them likewise. That changed their energies by 0.00 eV at +1. HSE06 wasn't run in that cell, and its energies at those charges are given the same changes.", "As the Fermi level rises through the gap, the defect's charge seems to go from +1 to 0, then −1. (+1/0) isn't settled, and came out 4.82 eV above the valence-band top and 0.45 eV below the conduction-band bottom. (0/−1) isn't settled, and came out 4.93 eV above the valence-band top and 0.35 eV below the conduction-band bottom.", "Counting from the valence-band top, the study from r²SCAN's energies, in HSE06's gap of 5.29 eV on r²SCAN's structure, has (+1/0) not settled.", "At a charge of +1, it has 6 O at 2.21 to 2.47 Å. At a charge of 0, with one unpaired electron and 68% of the atoms' spin on six La, it has 6 O at 2.20 to 2.41 Å. At a charge of −1, it has 6 O at 2.30 to 2.33 Å.", "The defect's own relaxation in HSE06 gained 0.00 eV at +1, 0.01 eV at 0 and 0.02 eV at −1. At a charge of 0 the hybrid started from a structure that may spread the electron too far in so polar a crystal, so its level may be deeper.", "The following capture's numbers are only for information, and aren't settled, since its level isn't. At a charge of 0 the defect can capture a hole from the valence-band top, which frees 4.82 eV. The atoms then move, by 2.8 amu^½ Å in mass-weighted distance, and give 0.92 eV to phonons, so the emission peaks at 3.91 eV. Of that relaxation, 0.30 eV is the correction for the cell's size, mostly for the ions' polarisation beyond it. The motion and its forces are only those within the cell. By the forces that set off that motion, the phonons' mean energy is 52 meV, and so the Huang–Rhys factor is 18. That makes the band 0.51 eV wide at half its height in the cold, and 0.59 eV at 300 K. The two states' parabolas cross 4.1 eV up, which is the classical barrier to capture without light. Any error in HSE06's gap passes into these energies.", "Much of the conduction-band bottom lies on La, whose 4f levels r²SCAN misplaces, so the defect's levels are less sure than usual. At a charge of −1 the defect has more electrons than its kind usually holds. The extra electrons may be trapped on the host's atoms beside it, and no run shows whether they would be lower if trapped far away.", "HSE06 often makes so wide a gap too narrow, by a few tenths of an eV or, in the widest, by over 2 eV, so levels may lie further from one edge or both than is given, and one just inside the true gap may be missed."]}, "run_times": {"this_property": ["Our DFT code, r²SCAN single point (5 atoms, 144 k-points): 5 s on 4 vCPUs (AMD EPYC).", "Our DFT code, HSE06 single point with band energies (5 atoms, 75 k-points, bands at 7 k-points): 27 s on 16 vCPUs (AMD EPYC).", "Our DFT code, r²SCAN single point with band energies (5 atoms, 288 k-points, bands at 4 k-points): 5 s on 4 vCPUs (AMD EPYC).", "Our DFT code, r²SCAN DFPT Γ-point phonons, permittivity and Born charges with their ground state (5 atoms, 144 k-points, further k-points of its own for the field's response): 17 s on 4 vCPUs (AMD EPYC).", "pydefect, finite-size charge corrections, 22 runs: 2 to 4 s each on 4 vCPUs, summing to 53 s.", "Its runs, timed or not, include those on the perfect crystal, and the semilocal search for the defect's structures."]}}